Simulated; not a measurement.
{"material": "Pt₇Cu on ZnTe(110)", "family": "metallic compounds on III–V and II–VI semiconductors", "design": {"semiconductor": "ZnTe", "face": "(110)", "contact": "Pt7Cu"}, "name": "Pt₇Cu on ZnTe(110)", "semiconductor": "ZnTe", "semiconductor_face": "(110)", "contact": "Pt7Cu", "contact_structure": "relaxed from COD 9017665", "contact_space_group": "Fm-3m", "spin": "none, so any magnetic order is left out", "terminating_element": null, "segregated_element": null, "method": "Periodic cells of alternating semiconductor and contact, each with two interfaces and its own orientation of the contact, which takes the strain. The learned potential PET-MAD chose each cell's endings and arrangement. Our DFT code then relaxed all but the semiconductor's middle in r²SCAN (PAW, 480 eV). A barrier joins r²SCAN's Fermi level to the bulk's HSE06 band edges through the electrostatic potential in that middle, with spin–orbit coupling in the valence edge. It and the interface energy are means of the cell's two interfaces. The interface energy is against the bulk semiconductor and the strained contact, whose strain energy is the learned potential's, at the chemical potentials given, which are in the middle of any range that is left free, and against the pure element for any added atoms. That with no reservoir has each cell at the potentials that favour it least, of those that the two crystals allow. A relaxation has settled once its forces are under 0.12 eV/Å and the next step promises under 0.03 eV, or once they are under 0.35 eV/Å and two steps have gained under 0.03 eV.", "check_against_measurements": {"summary": "This method failed its comparison with measurements on such contacts. Against 47 published barriers of cleanly laid contacts on III–V crystals, nearly all pure metals and two on an antimony-covered face, it was 0.30 eV off (root mean square), and 0.19 eV too low on average. The difference between two contacts on one crystal was 0.22 eV off, which is worse than the 0.17 eV of predicting none, though the difference between two semiconductors under one metal did beat that. These compounds, the ordered alloys and interface energies are unchecked. So these values are this method's, and aren't known to be a real contact's.", "properties": {}}, "notes": ["every interface is clean and at 0 K; the search lets the outer 3 to 4 Å of each crystal mix, which for a reactive metal can take up most or all of the contact, as that may be only 11 Å thick", "the search is short and can miss the lowest arrangement, and the barriers have no image lowering or band bending", "the k-mesh is shifted to leave out the zone's centre, so states at a band's very edge aren't sampled; a negative barrier means that the Fermi level lies in the band, and its size is rough", "VASP supplied the band edges' small steps from the k-mesh to the true extrema, and the spin–orbit shift", "the comparison with measurements above has no II–VI crystal; in a separate one, electron barriers on ZnS, ZnTe and CdTe were nearly 0.4 eV too low"], "caution": "Some of these results are doubtful; see the notes after them.", "electron_barrier_eV": 0.95, "hole_barrier_eV": 1.01, "hse06_band_gap_eV": 1.96, "interface_energy_J_per_m2": 0.53, "interface_energy_with_no_reservoir_J_per_m2": 0.64, "values_are": "means over the cells", "cells_without_a_result": 0, "barrier_standard_error_eV": 0.14, "barrier_standard_error_is": "from the 0.14 eV by which such a contact's cells usually scatter", "chemical_potentials_against_the_elements_eV": {"Zn": -0.57, "Te": -0.57, "Pt": -0.05, "Cu": -0.36}, "cells": [{"contact_face": "(110)", "contact_strains_percent": [-4.1, -4.1], "area_angstrom2": 79.3, "formula": "Cu8Pt66Te36Zn37", "electron_barrier_eV": 0.95, "hole_barrier_eV": 1.01, "interface_energy_J_per_m2": 0.53, "rough_electron_barriers_at_the_semiconductors_upper_and_lower_faces_from_the_field_in_its_middle_eV": [1.08, 0.82], "k_mesh": [4, 4, 1], "largest_force_eV_per_angstrom": 0.081, "relaxation_settled": true, "thickest_mixed_layer_angstrom": 1.8, "contact_atoms": 74, "contact_atoms_over_3.6_angstrom_from_the_semiconductors": 39, "structure_from_the_learned_potential": {"lattice_angstrom": [[4.324, 6.115, 0.0], [-8.647, 6.115, 0.0], [-0.572, 4.002, 39.426]], "species": ["Pt", "Pt", "Pt", "Pt", "Pt", "Pt", "Pt", "Pt", "Pt", "Cu", "Pt", "Pt", "Pt", "Pt", "Cu", "Pt", "Pt", "Pt", "Zn", "Pt", "Pt", "Pt", "Pt", "Pt", "Zn", "Zn", "Pt", "Pt", "Te", "Te", "Te", "Te", "Zn", "Te", "Te", "Zn", "Zn", "Zn", "Te", "Zn", "Te", "Te", "Zn", "Te", "Te", "Te", "Zn", "Zn", "Zn", "Te", "Te", "Te", "Zn", "Zn", "Zn", "Te", "Te", "Te", "Zn", "Zn", "Zn", "Te", "Te", "Te", "Zn", "Zn", "Zn", "Te", "Te", "Te", "Zn", "Zn", "Zn", "Te", "Te", "Te", "Zn", "Zn", "Zn", "Te", "Zn", "Te", "Zn", "Zn", "Te", "Zn", "Te", "Zn", "Zn", "Te", "Te", "Te", "Te", "Zn", "Pt", "Te", "Pt", "Zn", "Zn", "Pt", "Pt", "Pt", "Pt", "Zn", "Pt", "Pt", "Pt", "Pt", "Pt", "Pt", "Cu", "Pt", "Cu", "Pt", "Pt", "Pt", "Pt", "Pt", "Pt", "Pt", "Pt", "Pt", "Pt", "Pt", "Cu", "Pt", "Cu", "Pt", "Pt", "Pt", "Pt", "Pt", "Pt", "Pt", "Pt", "Pt", "Pt", "Pt", "Pt", "Pt", "Cu", "Pt", "Cu", "Pt", "Pt", "Pt", "Pt"], "cartesian_positions_angstrom": [[0.441, 4.686, -16.628], [-8.193, 6.203, -16.606], [-1.738, 1.616, -16.592], [-6.037, 9.272, -16.596], [-3.893, 3.154, -16.558], [-6.034, 4.668, -16.546], [-1.751, 6.175, -16.531], [-3.902, 7.699, -16.514], [0.424, 2.459, -15.176], [-6.014, 6.935, -15.113], [0.427, 6.884, -15.11], [2.62, 5.414, -15.088], [-3.864, 10.034, -15.097], [-1.737, 8.445, -15.062], [-1.755, 3.953, -15.029], [-3.908, 5.404, -14.959], [-1.681, 1.626, -13.817], [-6.091, 9.225, -13.71], [0.463, 4.582, -13.648], [-8.055, 6.31, -13.598], [-1.662, 6.086, -13.465], [-3.866, 3.042, -13.433], [-6.093, 4.523, -13.362], [-3.856, 7.742, -13.246], [-4.19, 10.268, -12.406], [-3.807, 5.323, -12.259], [0.637, 6.629, -11.994], [-1.543, 3.788, -11.996], [-1.578, 8.285, -11.976], [-6.239, 7.332, -11.972], [-1.284, 1.228, -11.345], [0.154, 4.813, -10.078], [-6.535, 9.092, -9.782], [-4.301, 10.483, -9.712], [-4.33, 4.794, -9.626], [-2.254, 3.264, -9.601], [-2.025, 9.271, -9.436], [0.042, 6.062, -7.618], [-2.139, 1.542, -7.608], [-4.337, 12.166, -7.598], [-6.57, 7.652, -7.578], [-2.104, 7.579, -7.504], [-4.36, 6.224, -7.446], [-4.324, 4.586, -5.405], [-4.324, 10.701, -5.405], [0.0, 4.586, -5.405], [-2.162, 9.172, -5.405], [-6.486, 9.172, -5.405], [-2.162, 3.057, -5.405], [-2.162, 7.643, -3.243], [-6.486, 7.643, -3.243], [-2.162, 1.529, -3.243], [-4.324, 6.115, -3.243], [-8.647, 6.115, -3.243], [0.0, 6.115, -3.243], [-4.324, 4.586, -1.081], [-4.324, 10.701, -1.081], [0.0, 4.586, -1.081], [-2.162, 9.172, -1.081], [-6.486, 9.172, -1.081], [-2.162, 3.057, -1.081], [-2.162, 7.643, 1.081], [-6.486, 7.643, 1.081], [-2.162, 1.529, 1.081], [-4.324, 6.115, 1.081], [-8.647, 6.115, 1.081], [0.0, 6.115, 1.081], [-4.324, 4.586, 3.243], [-4.324, 10.701, 3.243], [0.0, 4.586, 3.243], [-2.162, 9.172, 3.243], [-6.486, 9.172, 3.243], [-2.162, 3.057, 3.243], [-2.162, 7.643, 5.405], [-6.486, 7.643, 5.405], [-2.162, 1.529, 5.405], [-4.324, 6.115, 5.405], [-8.647, 6.115, 5.405], [0.0, 6.115, 5.405], [-4.308, 4.467, 7.512], [2.146, 3.114, 7.511], [-4.335, 10.709, 7.546], [-2.09, 3.041, 7.579], [-2.206, 9.139, 7.582], [0.003, 4.658, 7.623], [-4.254, 6.061, 9.529], [-6.421, 7.519, 9.557], [4.309, 6.136, 9.673], [-0.056, 6.335, 9.767], [-2.258, 7.701, 9.836], [-2.153, 1.612, 9.839], [0.297, 4.125, 11.38], [-4.154, 10.601, 11.742], [-5.701, 8.419, 11.887], [-1.973, 2.997, 12.121], [-4.388, 4.923, 12.228], [0.0, 6.429, 12.463], [-2.197, 7.89, 12.636], [0.06, 1.654, 12.819], [-2.214, 10.307, 13.594], [0.069, 8.777, 13.68], [-4.465, 7.114, 13.713], [-2.313, 5.477, 13.723], [2.04, 7.114, 13.94], [-0.112, 4.041, 14.0], [-4.489, 11.772, 14.01], [-6.617, 8.548, 14.145], [-4.396, 9.411, 15.298], [-2.25, 7.924, 15.274], [-0.105, 6.441, 15.312], [-6.607, 6.323, 15.389], [-4.461, 4.831, 15.386], [-2.32, 3.325, 15.404], [2.032, 4.844, 15.42], [-0.226, 1.792, 15.482], [-4.437, 7.165, 16.823], [-2.296, 10.187, 16.813], [-0.136, 4.126, 16.864], [-4.46, 11.712, 16.857], [-2.297, 5.647, 16.844], [-0.146, 8.664, 16.856], [2.001, 7.122, 16.901], [-6.605, 8.68, 16.947], [-0.149, 1.788, 18.385], [-2.307, 7.91, 18.342], [-4.458, 4.864, 18.345], [2.029, 4.859, 18.382], [-4.429, 9.436, 18.366], [-6.619, 6.37, 18.348], [-0.158, 6.397, 18.368], [-2.306, 3.336, 18.343], [-6.614, 8.673, 19.851], [-4.466, 11.721, 19.861], [-0.136, 4.089, 19.84], [-2.301, 10.215, 19.845], [-2.312, 5.612, 19.874], [-0.148, 8.69, 19.848], [-4.461, 7.145, 19.861], [2.023, 7.158, 19.868], [-0.14, 6.387, 21.334], [-6.632, 6.372, 21.384], [-4.462, 9.442, 21.37], [-2.29, 3.336, 21.339], [-0.113, 1.78, 21.352], [2.032, 4.851, 21.355], [-4.492, 4.865, 21.363], [-2.31, 7.923, 21.353]]}, "structure_relaxed_in_r2scan": {"lattice_angstrom": [[4.324, 6.115, 0.0], [-8.647, 6.115, 0.0], [-0.559, 3.992, 39.376]], "species": ["Pt", "Pt", "Pt", "Pt", "Pt", "Pt", "Pt", "Pt", "Pt", "Cu", "Pt", "Pt", "Pt", "Pt", "Cu", "Pt", "Pt", "Pt", "Zn", "Pt", "Pt", "Pt", "Pt", "Pt", "Zn", "Zn", "Pt", "Pt", "Te", "Te", "Te", "Te", "Zn", "Te", "Te", "Zn", "Zn", "Zn", "Te", "Zn", "Te", "Te", "Zn", "Te", "Te", "Te", "Zn", "Zn", "Zn", "Te", "Te", "Te", "Zn", "Zn", "Zn", "Te", "Te", "Te", "Zn", "Zn", "Zn", "Te", "Te", "Te", "Zn", "Zn", "Zn", "Te", "Te", "Te", "Zn", "Zn", "Zn", "Te", "Te", "Te", "Zn", "Zn", "Zn", "Te", "Zn", "Te", "Zn", "Zn", "Te", "Zn", "Te", "Zn", "Zn", "Te", "Te", "Te", "Te", "Zn", "Pt", "Te", "Pt", "Zn", "Zn", "Pt", "Pt", "Pt", "Pt", "Zn", "Pt", "Pt", "Pt", "Pt", "Pt", "Pt", "Cu", "Pt", "Cu", "Pt", "Pt", "Pt", "Pt", "Pt", "Pt", "Pt", "Pt", "Pt", "Pt", "Pt", "Cu", "Pt", "Cu", "Pt", "Pt", "Pt", "Pt", "Pt", "Pt", "Pt", "Pt", "Pt", "Pt", "Pt", "Pt", "Pt", "Cu", "Pt", "Cu", "Pt", "Pt", "Pt", "Pt"], "cartesian_positions_angstrom": [[0.429, 4.689, -16.612], [-8.201, 6.202, -16.575], [-1.754, 1.612, -16.596], [-6.045, 9.273, -16.579], [-3.909, 3.144, -16.538], [-6.05, 4.674, -16.519], [-1.744, 6.205, -16.544], [-3.901, 7.72, -16.493], [0.423, 2.453, -15.155], [-6.051, 6.93, -15.114], [0.394, 6.897, -15.084], [2.598, 5.427, -15.078], [-3.87, 10.046, -15.073], [-1.743, 8.467, -15.024], [-1.744, 3.962, -15.047], [-3.882, 5.432, -14.987], [-1.714, 1.656, -13.83], [-6.084, 9.226, -13.702], [0.475, 4.588, -13.652], [-8.134, 6.35, -13.512], [-1.633, 6.063, -13.423], [-3.865, 3.099, -13.449], [-6.078, 4.648, -13.359], [-3.85, 7.736, -13.254], [-4.16, 10.244, -12.4], [-3.761, 5.314, -12.226], [0.714, 6.663, -11.997], [-1.529, 3.747, -11.953], [-1.567, 8.348, -12.024], [-6.186, 7.284, -12.001], [-1.145, 1.154, -11.404], [0.175, 4.842, -10.172], [-6.552, 9.105, -9.836], [-4.301, 10.459, -9.677], [-4.349, 4.797, -9.594], [-2.37, 3.151, -9.674], [-2.022, 9.246, -9.457], [0.036, 6.025, -7.671], [-2.15, 1.533, -7.602], [-4.341, 12.167, -7.61], [-6.58, 7.666, -7.582], [-2.099, 7.575, -7.492], [-4.37, 6.243, -7.443], [-4.324, 4.586, -5.405], [-4.324, 10.701, -5.405], [0.0, 4.586, -5.405], [-2.162, 9.172, -5.405], [-6.486, 9.172, -5.405], [-2.162, 3.057, -5.405], [-2.162, 7.643, -3.243], [-6.486, 7.643, -3.243], [-2.162, 1.529, -3.243], [-4.324, 6.115, -3.243], [-8.647, 6.115, -3.243], [0.0, 6.115, -3.243], [-4.324, 4.586, -1.081], [-4.324, 10.701, -1.081], [0.0, 4.586, -1.081], [-2.162, 9.172, -1.081], [-6.486, 9.172, -1.081], [-2.162, 3.057, -1.081], [-2.162, 7.643, 1.081], [-6.486, 7.643, 1.081], [-2.162, 1.529, 1.081], [-4.324, 6.115, 1.081], [-8.647, 6.115, 1.081], [0.0, 6.115, 1.081], [-4.324, 4.586, 3.243], [-4.324, 10.701, 3.243], [0.0, 4.586, 3.243], [-2.162, 9.172, 3.243], [-6.486, 9.172, 3.243], [-2.162, 3.057, 3.243], [-2.162, 7.643, 5.405], [-6.486, 7.643, 5.405], [-2.162, 1.529, 5.405], [-4.324, 6.115, 5.405], [-8.647, 6.115, 5.405], [0.0, 6.115, 5.405], [-4.311, 4.464, 7.499], [2.136, 3.116, 7.532], [-4.347, 10.726, 7.551], [-2.067, 3.052, 7.594], [-2.226, 9.154, 7.583], [0.011, 4.689, 7.627], [-4.264, 6.032, 9.546], [-6.425, 7.517, 9.563], [4.28, 6.17, 9.692], [-0.082, 6.378, 9.822], [-2.297, 7.719, 9.809], [-2.166, 1.64, 9.838], [0.325, 4.141, 11.371], [-4.142, 10.614, 11.73], [-5.679, 8.442, 11.896], [-1.924, 2.99, 12.119], [-4.377, 4.946, 12.245], [-0.01, 6.41, 12.468], [-2.186, 7.887, 12.639], [0.104, 1.626, 12.808], [-2.212, 10.323, 13.572], [0.08, 8.773, 13.66], [-4.448, 7.133, 13.729], [-2.314, 5.477, 13.764], [2.048, 7.124, 13.943], [-0.118, 4.001, 14.002], [-4.509, 11.757, 14.013], [-6.613, 8.535, 14.164], [-4.394, 9.414, 15.298], [-2.247, 7.933, 15.299], [-0.113, 6.433, 15.291], [-6.62, 6.305, 15.396], [-4.485, 4.818, 15.405], [-2.317, 3.326, 15.406], [2.016, 4.836, 15.422], [-0.216, 1.776, 15.522], [-4.434, 7.168, 16.83], [-2.297, 10.183, 16.84], [-0.137, 4.122, 16.876], [-4.474, 11.69, 16.869], [-2.305, 5.628, 16.83], [-0.146, 8.667, 16.865], [1.993, 7.122, 16.893], [-6.597, 8.683, 16.947], [-0.137, 1.789, 18.377], [-2.305, 7.893, 18.334], [-4.452, 4.865, 18.34], [2.025, 4.855, 18.375], [-4.429, 9.438, 18.37], [-6.614, 6.372, 18.34], [-0.157, 6.392, 18.352], [-2.303, 3.323, 18.347], [-6.608, 8.673, 19.856], [-4.458, 11.718, 19.848], [-0.126, 4.097, 19.83], [-2.297, 10.203, 19.827], [-2.305, 5.614, 19.846], [-0.149, 8.674, 19.833], [-4.454, 7.153, 19.848], [2.02, 7.145, 19.844], [-0.135, 6.371, 21.324], [-6.628, 6.382, 21.368], [-4.463, 9.439, 21.367], [-2.283, 3.324, 21.322], [-0.124, 1.776, 21.317], [2.041, 4.852, 21.338], [-4.485, 4.856, 21.306], [-2.306, 7.92, 21.336]]}}], "notes_on_the_results": {"notes": ["in its cell the two crystals have mixed, so the interface isn't abrupt: the barrier there is that of the mixed layer found, and not of the contact's own crystal and face, and the interface energy includes the heat of that reaction, as far as this thin cell and short search let it go", "the search could add or remove atoms at the chemical potentials given, as if from a reservoir, and the interface energy includes what that gained; had the two crystals been their only source, with pure elements left over, the same cells would give 0.64 J/m², or less if those elements reacted in turn", "the calculated gap is 0.2 to 0.4 eV narrower than the measured one"]}, "run_times": ["structure search with the learned potential PET-MAD (147 atoms): 661 s on 16 vCPUs (AMD EPYC).", "r²SCAN relaxation in our DFT code (147 atoms): 268 s on 16 vCPUs (Intel Xeon).", "r²SCAN single point in our DFT code (147 atoms): 599 s on 60 vCPUs (AMD EPYC)."]}